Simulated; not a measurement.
{"formula": "Pb2O(OH)I", "space_group": "C2/m", "property": "Seebeck coefficient against doping and temperature", "of": {"carriers": "electrons"}, "method": {"name": "Boltzmann equation at a constant relaxation time, on r²SCAN's bands with spin–orbit coupling and without rVV10", "program": "The DFT code and BoltzTraP2 26.3.1", "known_error": "In our only tests with gaps over 1 eV in r²SCAN, on three oxides and TiCoSb, whose gaps reach 2.2 eV, it fell short of all 14 measured coefficients, typically by a third."}, "notes": ["BoltzTraP2 interpolated the bands from 227 k-points that symmetry leaves distinct, and misses further points near the edges by about 1 meV.", "Each mass is that of one parabolic band with as many electrons and the same conductivity or Seebeck coefficient.", "The values without an axis are for grains of all orientations side by side. In so low a symmetry the axes are the conductivity's principal ones, which are found anew at each doping and temperature.", "While one sign of carrier conducts, the coefficient depends on how the relaxation time changes with energy, and not on its length. The second set of values has scattering in proportion to the density of states, which in doped crystals missed measurements by more, nearly always falling short, and sometimes had the wrong sign.", "Doping only moves the Fermi level in the static crystal's bands, which is crude at 10²¹ per cm³. Phonon drag and polarons are left out, and whether the crystal can be so doped or so heated isn't calculated.", "The remaining notes are on the crystal's structure and ground state.", "The gap in r²SCAN+rVV10 is typically 20 to 30% too narrow, by our tests.", "With spin–orbit coupling a gap in r²SCAN+rVV10 is usually too narrow, so it needn't be nearer the real one than the gap without."], "caution": "The crystal's structure or ground state is in some doubt; see the notes after the results.", "values": {"net_doping_per_cm3": [1e+18, 1e+19, 1e+20, 1e+21], "seebeck_coefficient_microvolt_per_K": {"300 K": [-468, -274, -113, -42], "600 K": [-580, -384, -204, -77], "900 K": [-651, -454, -264, -105]}, "seebeck_coefficient_with_scattering_by_density_of_states_microvolt_per_K": {"300 K": [-411, -219, -60, 4], "600 K": [-500, -303, -119, -2], "900 K": [-560, -362, -171, -23]}, "seebeck_coefficient_by_axis_microvolt_per_K": {"best conducting": {"300 K": [-467, -272, -110, -33], "600 K": [-572, -375, -193, -67], "900 K": [-639, -442, -251, -96]}, "second": {"300 K": [-469, -275, -115, -50], "600 K": [-589, -393, -214, -86], "900 K": [-663, -466, -276, -116]}, "third": {"300 K": [-470, -277, -124, -54], "600 K": [-608, -413, -236, -90], "900 K": [-681, -483, -292, -116]}}, "conductivity_over_relaxation_time_1e18_per_ohm_m_s": {"300 K": [0.043, 0.43, 4.1, 28], "600 K": [0.038, 0.38, 3.6, 25], "900 K": [0.031, 0.31, 3.0, 21]}, "conductivity_over_relaxation_time_by_axis_1e18_per_ohm_m_s": {"best conducting": {"300 K": [0.088, 0.87, 8.2, 46], "600 K": [0.075, 0.75, 6.9, 41], "900 K": [0.058, 0.58, 5.5, 36]}, "second": {"300 K": [0.026, 0.26, 2.5, 20], "600 K": [0.024, 0.24, 2.3, 18], "900 K": [0.021, 0.21, 2.0, 16]}, "third": {"300 K": [0.016, 0.16, 1.5, 18], "600 K": [0.016, 0.16, 1.6, 15], "900 K": [0.015, 0.15, 1.5, 13]}}, "fermi_level_above_the_conduction_band_bottom_eV": {"300 K": [-0.07, -0.01, 0.09, 0.28], "600 K": [-0.21, -0.09, 0.05, 0.26], "900 K": [-0.39, -0.21, -0.02, 0.23]}, "conductivity_mass_in_electron_masses": {"300 K": [0.65, 0.65, 0.69, 1.0], "600 K": [0.73, 0.74, 0.78, 1.1], "900 K": [0.9, 0.9, 0.95, 1.3]}, "seebeck_mass_in_electron_masses": {"300 K": [0.82, 0.82, 0.9, 1.4], "600 K": [0.98, 0.99, 1.1, 1.3], "900 K": [1.1, 1.1, 1.2, 1.3]}, "highest_power_factor_over_relaxation_time_1e10_W_per_m_K2_s": {"300 K": 7.0, "600 K": 19, "900 K": 28}, "doping_at_that_power_factor_per_cm3": {"300 K": 4e+20, "600 K": 4e+20, "900 K": 4e+20}, "seebeck_coefficient_at_that_power_factor_microvolt_per_K": {"300 K": -68, "600 K": -123, "900 K": -159}, "with_a_coefficient_of_at_least_100_microvolt_per_K": {"highest_power_factor_over_relaxation_time_1e10_W_per_m_K2_s": {"300 K": 5.3}, "doping_at_that_power_factor_per_cm3": {"300 K": 1e+20}, "seebeck_coefficient_at_that_power_factor_microvolt_per_K": {"300 K": -101}}, "gap_of_these_bands_eV": 1.99}, "structure": {"cell": {"a": 15.592, "b": 4.112, "c": 9.867, "beta": 109.09}, "sites": [["Pb", "4i", 0.1657, 0, 0.0479], ["Pb", "4i", 0.176, 0, 0.6501], ["O", "4i", 0.2429, 0, 0.3289], ["O", "4i", 0.2482, 0, 0.8898], ["H", "4i", 0.1839, 0, 0.3429], ["I", "4i", 0.0115, 0, 0.2737]], "relaxed_in": "r²SCAN+rVV10", "starting_structure": "a calculated one from the Materials Project"}, "ground_state": {"method": "r²SCAN+rVV10", "program": "dft", "energy_above_hull_meV_per_atom": 116, "magnetic_order": "none"}, "notes_on_the_results": {"notes": ["The bands have a gap of 1.99 eV, against a gap of 2.33 eV without spin–orbit coupling.", "Within 0.3 eV of their bottom, the conduction bands have minima at the zone-boundary point k = (1, 0, −0.5) (one valley), at the zone-boundary point k = (0.5, 0.5, 0) (2 valleys, 0.16 eV higher) and at the zone-boundary point k = (1, 0, 0) (one valley, 0.30 eV higher). Here k is in the reciprocal axes of the conventional cell. Valleys with a barrier of under 15 meV between them count as one.", "The highest power factor is sought among the dopings of 10¹⁷ to 10²¹ per cm³ that give the coefficient the carriers' own sign, and leave the Fermi level within 0.5 eV of the gap. At 300 K its coefficient is under 100 μV/K in size, so the carriers' own conduction of heat would leave a poor thermoelectric.", "The remaining notes are on the crystal's structure and ground state.", "Started from a learned potential's guess instead, DFT relaxes the crystal into another form, with space group C2/m and 25.16 Å³ per atom, which is 6 meV per atom lower, and which the energy above the hull doesn't count."]}, "run_times": {"this_property": ["r²SCAN single point, 2 runs (12 atoms): 9 s (36 k-points) and 18 s (135 k-points) on 4 vCPUs (AMD EPYC).", "r²SCAN single point with band energies (12 atoms, 36 k-points, bands at 86 k-points): 14 s on 16 vCPUs (AMD EPYC).", "r²SCAN single point with band energies (12 atoms, 36 k-points, bands at 38 k-points): 14 s on 4 vCPUs (AMD EPYC).", "r²SCAN+SOC single point with band energies, 3 runs (12 atoms, 36 k-points): from 12 s (bands at 40 k-points) to 39 s (bands at 146 k-points) on 16 vCPUs (AMD EPYC), summing to 68 s.", "BoltzTraP2, band interpolation and Boltzmann transport (12 atoms, 9 bands, 227 irreducible k-points): 5 s on 4 vCPUs (AMD EPYC).", "BoltzTraP2, band interpolation and search for valleys (12 atoms, 9 bands, 227 irreducible k-points): 3 s on 4 vCPUs (AMD EPYC).", "Together these used 25 vCPU-minutes."]}}